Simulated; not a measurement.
{"formula": "Ti3GaC", "space_group": "Cmcm", "property": "surface energy and work function", "of": {"face": "(0 2 1)", "terminations": ["half a plane of Ti, with Ga at 0.22 Å beneath it as cut", "half a plane of Ti, with C at 0.97 Å beneath it as cut"]}, "method": {"name": "r²SCAN on a slab", "program": "dft", "known_error": "In our r²SCAN tests, work functions were 0.2 eV too low on average and up to 0.7 (37 faces of 16 crystals), and five elements' mean surface energies within 21% of measurement; compounds' are untested."}, "notes": ["The surface stress is rough: in our test on one face of a metal, it went from 0.8 to 1.9 N/m with the mesh and the thickness.", "The cut leaves half of one plane on each side, and a face that ends in a whole plane can have very different values.", "The cut breaks 28.9 Ti–Ga (2.70 to 3.10 Å), 25.7 Ti–Ti (2.95 to 3.12 Å) and 3.2 Ti–C (2.14 Å) bonds per nm², for the two new faces together.", "The slab's two sides differ, so its energy and stress are their means, and any pair of numbers is in the order of the terminations.", "The slab is bare and stoichiometric. A learned potential (PET-OMat) chose its cut and starting positions, from which r²SCAN relaxed it, with its middle held. A reconstruction may have been missed, and no other thickness was tried."], "structure": {"cell": {"a": 3.132, "b": 10.676, "c": 8.406}, "sites": [["Ti", "4c", 0, 0.0394, 0.25], ["Ti", "8f", 0, 0.3723, 0.0406], ["Ga", "4c", 0, 0.7489, 0.25], ["C", "4a", 0, 0, 0]], "relaxed_in": "r²SCAN", "starting_structure": "a calculated one from the Open Quantum Materials Database", "slab": {"atoms": 30, "thickness_A": 13.5, "surface_cell": {"a": 3.13, "b": 10.08, "gamma": 81.1}}}, "values": {"mean_surface_energy_J_per_m2": 2.39, "work_function_eV": [3.94, 3.33], "mean_tensile_surface_stress_averaged_over_directions_N_per_m": 1.7, "outer_atoms_move_out_from_slab_middle_A": [{"Ti": -0.05}, {"Ti": -0.31}]}, "ground_state": {"method": "r²SCAN", "program": "dft", "energy_above_hull_meV_per_atom": 0, "magnetic_order": "none"}, "notes_on_the_results": {"notes": ["Another cut of this face gives 2.45 J/m², as the mean of its two sides."]}, "run_times": {"this_property": ["The learned potential PET-OMat, first guess at the structure, which DFT may not use (10 atoms): 7 s on 4 vCPUs (Intel Xeon).", "The learned potential PET-OMat, screening and relaxations of candidate slabs, 3 runs (at most 112 atoms): from 44 s (1 face) to 5.5 min (14 faces) on 16 vCPUs (AMD EPYC), summing to 7.7 min.", "r²SCAN relaxation in a fixed cell, 2 runs (cell with vacuum): 58 s (20 atoms, 84 k-points, 5 steps) and 88 s (30 atoms, 60 k-points, 6 steps) on 16 vCPUs (Intel Xeon).", "r²SCAN relaxation in a fixed cell (30 atoms, 60 k-points, cell with vacuum, 5 steps): 4 s on one H100 GPU.", "r²SCAN relaxation in a fixed cell (30 atoms, 48 k-points, cell with vacuum, 5 steps): 2.9 min on 4 vCPUs (AMD EPYC 9R45).", "r²SCAN single point, 3 runs: from 32 s (10 atoms, 1,638 k-points) to 5.2 min (30 atoms, 126 k-points, cell with vacuum) on 4 vCPUs, summing to 10 min.", "r²SCAN single point, 4 runs: from 13 s (10 atoms, 1,440 k-points) to 93 s (30 atoms, 108 k-points, cell with vacuum) on 16 vCPUs (AMD EPYC), summing to 2.8 min.", "r²SCAN relaxation in a fixed cell (30 atoms, 48 k-points, cell with vacuum, 6 steps): 83 s on 16 vCPUs (AMD EPYC).", "r²SCAN single point (30 atoms, 108 k-points, cell with vacuum): 93 s on 16 vCPUs (AMD EPYC).", "Together these used 5.1 vCPU-hours and 4 s of an H100.", "These runs were for 5 cuts of its faces together."]}}